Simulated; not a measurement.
{"formula": "NaAgPuCl5", "space_group": "C2/c", "property": "magnetic ground state among collinear orders", "method": {"name": "r²SCAN+rVV10", "program": "dft", "known_error": "On compounds of Ce, Yb and the actinides in our tests, it told rightly whether a magnet has a net moment or is an antiferromagnet in 29 of 41, and gave moments to 30 of 43 that have no magnetic order."}, "notes": ["The moments are spins alone, and a site's is that within a sphere whose radius is about 0.4 of its atom's shortest bond.", "The values with spin–orbit coupling rest on a further run, with no atom moved and the spins started along c. All the others leave it out. A small change in an actinide's spin doesn't show that the coupling matters little.", "A partly filled 5f shell has several states in r²SCAN, and a calculation can end in one that is up to 0.1 eV per atom above the lowest, with another gap and another ranking of the magnetic orders.", "The moments on plutonium are the spins alone, without the orbital moment, which opposes the spin and is usually as large or larger. The real moments on plutonium, and their order, may be quite different, or they may vanish. With five 5f electrons plutonium's real moment is about 1 μB at most, and with six it is zero, so a larger spin here doesn't mean a larger real moment.", "r²SCAN puts the filled 5f levels of plutonium too high and the empty ones too low, so the real gap may be much wider than r²SCAN's, as it was by 1.5 to 2 eV in our tests of three dioxides.", "With spin–orbit coupling a gap in r²SCAN+rVV10 is usually too narrow, so it needn't be nearer the real one than the gap without."], "caution": "Some of these results are doubtful; see the notes after them.", "values": {"magnetic_order": "ferromagnetic", "kind_of_order_is_decided_in_this_method": false, "net_moment_μB_per_formula_unit": 5.0, "magnetisation_T": 0.26, "site_moments_μB": {"Pu": 4.7}, "with_spin_orbit": {"sizes_of_spin_moments_μB": {"Pu": 4.54}, "net_spin_moment_μB_per_formula_unit": 4.86}, "without_it_on_the_same_k_points": {"sizes_of_spin_moments_μB": {"Pu": 4.7}, "net_spin_moment_μB_per_formula_unit": 5.0}, "list_of_orders": [{"order": "spins opposed in none of the Pu–Pu pairs at 4.77 Å and half at 7.41 Å", "energy_meV_per_magnetic_atom": 0.0}, {"order": "parallel spins", "energy_meV_per_magnetic_atom": 0}, {"order": "spins opposed in none of the Pu–Pu pairs at 4.77 Å and all at 7.41 Å", "energy_meV_per_magnetic_atom": 0.0}, {"order": "spins opposed in half of the Pu–Pu pairs at 4.77 Å and all at 7.41 Å", "energy_meV_per_magnetic_atom": 1.3}, {"order": "spins opposed in all of the Pu–Pu pairs at 4.77 Å and all at 7.41 Å", "energy_meV_per_magnetic_atom": 2.8}]}, "structure": {"cell": {"a": 7.469, "b": 12.789, "c": 9.55, "beta": 104.12}, "sites": [["Na", "4e", 0, 0.4435, 0.25], ["Ag", "4e", 0, 0.7117, 0.25], ["Pu", "4a", 0, 0, 0], ["Cl", "4e", 0, 0.1037, 0.25], ["Cl", "8f", 0.1605, 0.4069, 0.9648], ["Cl", "8f", 0.1938, 0.1629, 0.6382]], "relaxed_in": "r²SCAN+rVV10", "starting_structure": "a calculated one from the Alexandria database"}, "ground_state": {"method": "r²SCAN+rVV10", "program": "dft", "energy_above_hull_meV_per_atom": 94}, "notes_on_the_results": {"notes": ["By their coarse meshes of k-points, the list's energies can be several meV off.", "The magnetic order is undecided, since the lowest states are too close to rank with confidence. One of them has opposed spins and no net moment, and the values are for another.", "This is the lowest state found from 12 collinear starts. The list's distances and energies, per Pu, are from rougher runs with fewer k-points, on the structure relaxed from parallel spins. With the full k-points, and relaxed only where that promised a gain, the best other state lies 0.2 meV per Pu higher. In the rougher runs, an opposed order at +2.8 meV per Pu has a gap in r²SCAN+rVV10 that is 0.15 eV wider than parallel spins'. The list leaves out further states, from +1.5 up."]}}